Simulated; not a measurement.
{"material": "amorphous LuScO₃ on GaN", "family": "amorphous insulators on GaN and silicon carbide", "design": {"channel": "GaN", "host": "Lu", "guest": "Sc", "share": 0.5, "nitrogen": 0}, "what": "one periodic stack of amorphous LuScO₃ and GaN(0001), with two interfaces", "formula": "Ga120Lu22Sc22H18N120O75", "method": "Quenched from the melt with the learned potential PET-MAD, and partly relaxed in r²SCAN with the channel's inner planes held. The barriers use this stack's line-up, HSE06 edges for the channel, and dielectric-dependent PBE0 edges for the vibrating glass. The channel is two mirrored halves, whose backs are capped with hydrogen and face each other across a gap.", "check_against_measurements": {"summary": "Barriers for holes were compared with 18 photoemission values from three groups, mostly of simple oxides on GaN. A change of insulator within one group's values was 0.63 eV off, against 1.03 eV for predicting no change, but among the metal oxides alone it was hardly better than predicting no change. Barriers for electrons failed the same check (1.6 eV off, no better than no change), and oxynitrides, the interface's own dipole and the other properties are unchecked.", "properties": {"barrier for holes": {"bar": "missed, with an error in a change of 0.63 eV, where 0.5 was allowed and predicting no change gives 1.03", "least_change_taken_as_resolved": "0.65 eV"}}, "failed": {"barrier for electrons": "an error in a change of 1.63 eV, against a bar of 0.50 and 1.60 for predicting no change"}}, "caveats": ["The hybrid's gaps of these glasses can miss those of real films by about 2 eV either way. Silica's is 9.9 eV against a measured 8.9 (Afanas'ev and Stesmans, 2000), and MgO's barriers on GaN are 2.3 eV for holes and 0.1 for electrons, against a measured 1.2 and 2.8 (Supardan and colleagues, 2019)."], "caution": "Some of these results are doubtful; see the notes after them.", "quench_ps": 13.8, "barriers_ev": {"electrons": 1.512, "holes": 1.141}, "r2scan_gap_at_one_k_point_ev": 2.381, "largest_force_left_ev_angstrom": 0.067, "structure_from_learned_potential": {"lattice_angstrom": [[9.567, 5.524, 0.0], [-9.567, 5.524, 0.0], [0.0, 0.0, 47.111]], "sites_fractional": [["Ga", 0.0024, 0.509, 0.5975], ["Ga", 0.1684, 0.8368, 0.5964], ["Ga", 0.9997, 0.0046, 0.5953], ["Ga", 0.1678, 0.3378, 0.5882], ["Ga", 0.3332, 0.6708, 0.5989], ["Ga", 0.3331, 0.166, 0.5954], ["Ga", 0.5016, 0.5067, 0.5938], ["Ga", 0.6653, 0.8378, 0.5945], ["Ga", 0.5017, 0.0049, 0.5976], ["Ga", 0.6678, 0.3375, 0.5955], ["Ga", 0.8336, 0.6721, 0.596], ["Ga", 0.831, 0.1734, 0.595], ["N", 0.1682, 0.6706, 0.5824], ["N", 0.3343, 0.0011, 0.582], ["N", 0.1676, 0.17, 0.5815], ["N", 0.3335, 0.506, 0.5815], ["N", 0.497, 0.8363, 0.5828], ["N", 0.4996, 0.3362, 0.5821], ["N", 0.669, 0.6724, 0.5811], ["N", 0.8341, 0.007, 0.5817], ["N", 0.6646, 0.1705, 0.5815], ["N", 0.8343, 0.5047, 0.5823], ["N", 0.0016, 0.8379, 0.5824], ["N", 0.0008, 0.3403, 0.5825], ["Ga", 0.1672, 0.6673, 0.5412], ["Ga", 0.3337, 0.9993, 0.5408], ["Ga", 0.1669, 0.1653, 0.5396], ["Ga", 0.3352, 0.5032, 0.5397], ["Ga", 0.4989, 0.8338, 0.5412], ["Ga", 0.5002, 0.3333, 0.5406], ["Ga", 0.668, 0.6679, 0.5401], ["Ga", 0.8333, 0.0007, 0.5404], ["Ga", 0.6653, 0.1665, 0.5404], ["Ga", 0.8336, 0.5007, 0.5409], ["Ga", 0.0005, 0.8333, 0.5408], ["Ga", 0.9981, 0.3345, 0.5399], ["N", 0.0, 0.5, 0.5268], ["N", 0.1667, 0.8333, 0.5268], ["N", 0.0, 0.0, 0.5268], ["N", 0.1667, 0.3333, 0.5268], ["N", 0.3333, 0.6667, 0.5268], ["N", 0.3333, 0.1667, 0.5268], ["N", 0.5, 0.5, 0.5268], ["N", 0.6667, 0.8333, 0.5268], ["N", 0.5, 0.0, 0.5268], ["N", 0.6667, 0.3333, 0.5268], ["N", 0.8333, 0.6667, 0.5268], ["N", 0.8333, 0.1667, 0.5268], ["Ga", 0.0, 0.5, 0.4853], ["Ga", 0.1667, 0.8333, 0.4853], ["Ga", 0.0, 0.0, 0.4853], ["Ga", 0.1667, 0.3333, 0.4853], ["Ga", 0.3333, 0.6667, 0.4853], ["Ga", 0.3333, 0.1667, 0.4853], ["Ga", 0.5, 0.5, 0.4853], ["Ga", 0.6667, 0.8333, 0.4853], ["Ga", 0.5, 0.0, 0.4853], ["Ga", 0.6667, 0.3333, 0.4853], ["Ga", 0.8333, 0.6667, 0.4853], ["Ga", 0.8333, 0.1667, 0.4853], ["N", 0.1667, 0.6667, 0.4717], ["N", 0.3333, 1.0, 0.4717], ["N", 0.1667, 0.1667, 0.4717], ["N", 0.3333, 0.5, 0.4717], ["N", 0.5, 0.8333, 0.4717], ["N", 0.5, 0.3333, 0.4717], ["N", 0.6667, 0.6667, 0.4717], ["N", 0.8333, 1.0, 0.4717], ["N", 0.6667, 0.1667, 0.4717], ["N", 0.8333, 0.5, 0.4717], ["N", 0.0, 0.8333, 0.4717], ["N", 1.0, 0.3333, 0.4717], ["Ga", 0.1667, 0.6667, 0.4302], ["Ga", 0.3333, 1.0, 0.4302], ["Ga", 0.1667, 0.1667, 0.4302], ["Ga", 0.3333, 0.5, 0.4302], ["Ga", 0.5, 0.8333, 0.4302], ["Ga", 0.5, 0.3333, 0.4302], ["Ga", 0.6667, 0.6667, 0.4302], ["Ga", 0.8333, 1.0, 0.4302], ["Ga", 0.6667, 0.1667, 0.4302], ["Ga", 0.8333, 0.5, 0.4302], ["Ga", 0.0, 0.8333, 0.4302], ["Ga", 1.0, 0.3333, 0.4302], ["N", 0.0, 0.5, 0.4166], ["N", 0.1667, 0.8333, 0.4166], ["N", 0.0, 0.0, 0.4166], ["N", 0.1667, 0.3333, 0.4166], ["N", 0.3333, 0.6667, 0.4166], ["N", 0.3333, 0.1667, 0.4166], ["N", 0.5, 0.5, 0.4166], ["N", 0.6667, 0.8333, 0.4166], ["N", 0.5, 0.0, 0.4166], ["N", 0.6667, 0.3333, 0.4166], ["N", 0.8333, 0.6667, 0.4166], ["N", 0.8333, 0.1667, 0.4166], ["Ga", 0.0, 0.5, 0.375], ["Ga", 0.1667, 0.8333, 0.375], ["Ga", 0.0, 0.0, 0.375], ["Ga", 0.1667, 0.3333, 0.375], ["Ga", 0.3333, 0.6667, 0.375], ["Ga", 0.3333, 0.1667, 0.375], ["Ga", 0.5, 0.5, 0.375], ["Ga", 0.6667, 0.8333, 0.375], ["Ga", 0.5, 0.0, 0.375], ["Ga", 0.6667, 0.3333, 0.375], ["Ga", 0.8333, 0.6667, 0.375], ["Ga", 0.8333, 0.1667, 0.375], ["N", 0.1667, 0.6667, 0.3615], ["N", 0.3333, 1.0, 0.3615], ["N", 0.1667, 0.1667, 0.3615], ["N", 0.3333, 0.5, 0.3615], ["N", 0.5, 0.8333, 0.3615], ["N", 0.5, 0.3333, 0.3615], ["N", 0.6667, 0.6667, 0.3615], ["N", 0.8333, 1.0, 0.3615], ["N", 0.6667, 0.1667, 0.3615], ["N", 0.8333, 0.5, 0.3615], ["N", 0.0, 0.8333, 0.3615], ["N", 1.0, 0.3333, 0.3615], ["H", 0.3333, 1.0, 0.3398], ["H", 0.1667, 0.1667, 0.3398], ["H", 0.3333, 0.5, 0.3398], ["H", 0.5, 0.8333, 0.3398], ["H", 0.6667, 0.6667, 0.3398], ["H", 0.6667, 0.1667, 0.3398], ["H", 0.8333, 0.5, 0.3398], ["H", 0.0, 0.8333, 0.3398], ["H", 1.0, 0.3333, 0.3398], ["Ga", 0.0025, 0.4954, 0.0034], ["Ga", 0.169, 0.8318, 0.9993], ["Ga", 0.9952, 0.9982, 0.999], ["Ga", 0.1651, 0.3262, 0.9987], ["Ga", 0.3334, 0.6597, 0.0002], ["Ga", 0.3347, 0.16, 0.9996], ["Ga", 0.5008, 0.4928, 0.9996], ["Ga", 0.6694, 0.8354, 0.9978], ["Ga", 0.4988, 0.9922, 0.9974], ["Ga", 0.6659, 0.326, 0.002], ["Ga", 0.8338, 0.6628, 0.0073], ["Ga", 0.8341, 0.1671, 0.0005], ["N", 0.17, 0.6668, 0.0141], ["N", 0.3348, 0.995, 0.0134], ["N", 0.1672, 0.1606, 0.013], ["N", 0.334, 0.4936, 0.0132], ["N", 0.5002, 0.8275, 0.0128], ["N", 0.4988, 0.3279, 0.0141], ["N", 0.6663, 0.6652, 0.0124], ["N", 0.8313, 0.9978, 0.014], ["N", 0.6622, 0.1576, 0.0139], ["N", 0.8331, 0.496, 0.0152], ["N", 0.001, 0.832, 0.0129], ["N", 0.0037, 0.3294, 0.0149], ["Ga", 0.1682, 0.6677, 0.0553], ["Ga", 0.3346, 0.9999, 0.0547], ["Ga", 0.1671, 0.1664, 0.0545], ["Ga", 0.3327, 0.4988, 0.0547], ["Ga", 0.5002, 0.8333, 0.0543], ["Ga", 0.4991, 0.3323, 0.0552], ["Ga", 0.6645, 0.667, 0.0553], ["Ga", 0.8329, 0.9997, 0.0549], ["Ga", 0.6656, 0.1641, 0.055], ["Ga", 0.8331, 0.4981, 0.0567], ["Ga", 0.0025, 0.8357, 0.0555], ["Ga", 0.0009, 0.3318, 0.0556], ["N", 0.0, 0.5, 0.0687], ["N", 0.1667, 0.8333, 0.0687], ["N", 0.0, 0.0, 0.0687], ["N", 0.1667, 0.3333, 0.0687], ["N", 0.3333, 0.6667, 0.0687], ["N", 0.3333, 0.1667, 0.0687], ["N", 0.5, 0.5, 0.0687], ["N", 0.6667, 0.8333, 0.0687], ["N", 0.5, 0.0, 0.0687], ["N", 0.6667, 0.3333, 0.0687], ["N", 0.8333, 0.6667, 0.0687], ["N", 0.8333, 0.1667, 0.0687], ["Ga", 0.0, 0.5, 0.1103], ["Ga", 0.1667, 0.8333, 0.1103], ["Ga", 0.0, 0.0, 0.1103], ["Ga", 0.1667, 0.3333, 0.1103], ["Ga", 0.3333, 0.6667, 0.1103], ["Ga", 0.3333, 0.1667, 0.1103], ["Ga", 0.5, 0.5, 0.1103], ["Ga", 0.6667, 0.8333, 0.1103], ["Ga", 0.5, 0.0, 0.1103], ["Ga", 0.6667, 0.3333, 0.1103], ["Ga", 0.8333, 0.6667, 0.1103], ["Ga", 0.8333, 0.1667, 0.1103], ["N", 0.1667, 0.6667, 0.1238], ["N", 0.3333, 1.0, 0.1238], ["N", 0.1667, 0.1667, 0.1238], ["N", 0.3333, 0.5, 0.1238], ["N", 0.5, 0.8333, 0.1238], ["N", 0.5, 0.3333, 0.1238], ["N", 0.6667, 0.6667, 0.1238], ["N", 0.8333, 1.0, 0.1238], ["N", 0.6667, 0.1667, 0.1238], ["N", 0.8333, 0.5, 0.1238], ["N", 0.0, 0.8333, 0.1238], ["N", 1.0, 0.3333, 0.1238], ["Ga", 0.1667, 0.6667, 0.1654], ["Ga", 0.3333, 1.0, 0.1654], ["Ga", 0.1667, 0.1667, 0.1654], ["Ga", 0.3333, 0.5, 0.1654], ["Ga", 0.5, 0.8333, 0.1654], ["Ga", 0.5, 0.3333, 0.1654], ["Ga", 0.6667, 0.6667, 0.1654], ["Ga", 0.8333, 1.0, 0.1654], ["Ga", 0.6667, 0.1667, 0.1654], ["Ga", 0.8333, 0.5, 0.1654], ["Ga", 0.0, 0.8333, 0.1654], ["Ga", 1.0, 0.3333, 0.1654], ["N", 0.0, 0.5, 0.179], ["N", 0.1667, 0.8333, 0.179], ["N", 0.0, 0.0, 0.179], ["N", 0.1667, 0.3333, 0.179], ["N", 0.3333, 0.6667, 0.179], ["N", 0.3333, 0.1667, 0.179], ["N", 0.5, 0.5, 0.179], ["N", 0.6667, 0.8333, 0.179], ["N", 0.5, 0.0, 0.179], ["N", 0.6667, 0.3333, 0.179], ["N", 0.8333, 0.6667, 0.179], ["N", 0.8333, 0.1667, 0.179], ["Ga", 0.0, 0.5, 0.2205], ["Ga", 0.1667, 0.8333, 0.2205], ["Ga", 0.0, 0.0, 0.2205], ["Ga", 0.1667, 0.3333, 0.2205], ["Ga", 0.3333, 0.6667, 0.2205], ["Ga", 0.3333, 0.1667, 0.2205], ["Ga", 0.5, 0.5, 0.2205], ["Ga", 0.6667, 0.8333, 0.2205], ["Ga", 0.5, 0.0, 0.2205], ["Ga", 0.6667, 0.3333, 0.2205], ["Ga", 0.8333, 0.6667, 0.2205], ["Ga", 0.8333, 0.1667, 0.2205], ["N", 0.1667, 0.6667, 0.2341], ["N", 0.3333, 1.0, 0.2341], ["N", 0.1667, 0.1667, 0.2341], ["N", 0.3333, 0.5, 0.2341], ["N", 0.5, 0.8333, 0.2341], ["N", 0.5, 0.3333, 0.2341], ["N", 0.6667, 0.6667, 0.2341], ["N", 0.8333, 1.0, 0.2341], ["N", 0.6667, 0.1667, 0.2341], ["N", 0.8333, 0.5, 0.2341], ["N", 0.0, 0.8333, 0.2341], ["N", 1.0, 0.3333, 0.2341], ["H", 0.3333, 1.0, 0.2558], ["H", 0.1667, 0.1667, 0.2558], ["H", 0.3333, 0.5, 0.2558], ["H", 0.5, 0.8333, 0.2558], ["H", 0.6667, 0.6667, 0.2558], ["H", 0.6667, 0.1667, 0.2558], ["H", 0.8333, 0.5, 0.2558], ["H", 0.0, 0.8333, 0.2558], ["H", 1.0, 0.3333, 0.2558], ["O", 0.2898, 0.8461, 0.6876], ["O", 0.4569, 0.3209, 0.7405], ["O", 0.5053, 0.4766, 0.9604], ["O", 0.0909, 0.7006, 0.7482], ["O", 0.4712, 0.1038, 0.8533], ["O", 0.5419, 0.6925, 0.6994], ["O", 0.2978, 0.793, 0.9075], ["O", 0.7627, 0.3092, 0.8536], ["O", 0.9788, 0.0052, 0.9609], ["Sc", 0.7915, 0.3817, 0.7741], ["Lu", 0.8477, 0.3714, 0.9354], ["O", 0.9973, 0.0134, 0.6341], ["Sc", 0.0429, 0.0954, 0.8674], ["O", 0.0734, 0.2607, 0.8445], ["O", 0.496, 0.1453, 0.9108], ["Lu", 0.1578, 0.1286, 0.936], ["O", 0.8101, 0.5067, 0.74], ["Lu", 0.6405, 0.1158, 0.8835], ["Sc", 0.1798, 0.672, 0.6608], ["O", 0.9495, 0.3598, 0.7429], ["O", 0.511, 0.0317, 0.6367], ["O", 0.9383, 0.8813, 0.7868], ["Lu", 0.8952, 0.7608, 0.8249], ["Sc", 0.2783, 0.1921, 0.711], ["Lu", 0.9804, 0.3802, 0.8355], ["O", 0.6761, 0.3329, 0.9638], ["O", 0.1803, 0.014, 0.686], ["O", 0.9969, 0.674, 0.686], ["O", 0.0497, 0.1772, 0.7875], ["Sc", 0.3346, 0.9813, 0.9332], ["O", 0.9728, 0.8679, 0.7318], ["Lu", 0.0061, 0.8604, 0.6602], ["O", 0.4523, 0.0259, 0.7961], ["Sc", 0.6726, 0.1842, 0.66], ["Sc", 0.4498, 0.1572, 0.7665], ["O", 0.7297, 0.0689, 0.6879], ["O", 0.4525, 0.6899, 0.8509], ["O", 0.3516, 0.3062, 0.9144], ["Lu", 0.4882, 0.4974, 0.7626], ["O", 0.1333, 0.1978, 0.7345], ["O", 0.6624, 0.507, 0.6795], ["O", 0.5003, 0.5175, 0.6322], ["Lu", 0.6398, 0.6779, 0.6605], ["O", 0.6722, 0.8519, 0.9588], ["O", 0.4746, 0.9569, 0.9583], ["Sc", 0.1627, 0.86, 0.716], ["O", 0.637, 0.9214, 0.898], ["O", 0.8422, 0.1951, 0.9628], ["O", 0.1007, 0.4804, 0.7971], ["Lu", 0.8279, 0.0461, 0.9343], ["O", 0.3154, 0.6569, 0.6371], ["Lu", 0.8354, 0.0425, 0.7974], ["O", 0.6827, 0.0186, 0.8346], ["O", 0.8116, 0.3634, 0.6903], ["Sc", 0.884, 0.7023, 0.7575], ["O", 0.686, 0.6698, 0.7527], ["Sc", 0.3451, 0.4603, 0.9387], ["Sc", 0.3425, 0.0076, 0.6603], ["Lu", 0.8246, 0.0148, 0.6542], ["O", 0.8192, 0.1832, 0.6337], ["O", 0.8217, 0.2399, 0.7995], ["O", 0.1284, 0.8053, 0.8295], ["O", 0.3313, 0.158, 0.6339], ["Sc", 0.0922, 0.0347, 0.7611], ["O", 0.1796, 0.3151, 0.9596], ["Lu", 0.0749, 0.716, 0.8794], ["O", 0.3442, 0.1432, 0.96], ["O", 1.0, 0.0999, 0.9063], ["O", 0.2303, 0.1371, 0.8493], ["O", 0.3661, 0.4259, 0.8016], ["Lu", 0.4865, 0.5275, 0.8376], ["O", 0.0062, 0.5025, 0.9654], ["Lu", 0.6693, 0.8511, 0.8563], ["O", 0.1242, 0.5729, 0.8587], ["Sc", 0.3413, 0.5387, 0.701], ["O", 0.6091, 0.3121, 0.7941], ["O", 0.4986, 0.1922, 0.6835], ["O", 0.826, 0.8554, 0.6816], ["Sc", 0.9867, 0.5233, 0.7152], ["O", 0.1614, 0.5433, 0.6959], ["Lu", 0.4957, 0.8014, 0.934], ["O", 0.001, 0.5307, 0.6361], ["Lu", 0.1179, 0.6726, 0.7924], ["O", 0.3232, 0.6363, 0.9603], ["Lu", 0.7367, 0.8339, 0.7228], ["O", 0.2106, 0.0107, 0.9033], ["O", 0.8332, 0.68, 0.6358], ["Lu", 0.7833, 0.1659, 0.7271], ["O", 0.7006, 0.4179, 0.9114], ["Sc", 0.6254, 0.1665, 0.8199], ["O", 0.6731, 0.347, 0.6353], ["O", 0.6691, 0.845, 0.6331], ["Lu", 0.1247, 0.3633, 0.7604], ["Lu", 0.2983, 0.0097, 0.8249], ["O", 0.1736, 0.8446, 0.6361], ["O", 0.2688, 0.0341, 0.7406], ["Lu", 0.6361, 0.3671, 0.713], ["Sc", 0.3803, 0.1909, 0.8818], ["O", 0.8745, 0.6481, 0.8643], ["O", 0.7751, 0.0033, 0.7529], ["O", 0.3478, 0.3676, 0.6874], ["O", 0.2619, 0.1207, 0.7921], ["Sc", 0.2079, 0.2419, 0.815], ["O", 0.8152, 0.2078, 0.908], ["O", 0.5195, 0.3916, 0.8626], ["O", 0.8931, 0.944, 0.8446], ["O", 0.0138, 0.5734, 0.9126], ["O", 0.3958, 0.6017, 0.9083], ["Sc", 0.7199, 0.453, 0.8715], ["Sc", 0.3102, 0.6544, 0.8786], ["Sc", 0.8361, 0.5171, 0.6579], ["O", 0.6775, 0.6881, 0.8282], ["O", 0.1719, 0.8296, 0.9598], ["O", 0.6408, 0.2147, 0.7447], ["Sc", 0.1525, 0.6546, 0.9432], ["Lu", 0.4746, 0.3432, 0.6547], ["O", 0.3262, 0.51, 0.7434], ["Sc", 0.5327, 0.3234, 0.9378], ["O", 0.9014, 0.5951, 0.795]]}, "structure_after_r2scan": {"lattice_angstrom": [[9.567, 5.524, 0.0], [-9.567, 5.524, 0.0], [0.0, 0.0, 47.111]], "sites_fractional": [["Ga", 0.0015, 0.5088, 0.5975], ["Ga", 0.1679, 0.8365, 0.5965], ["Ga", 0.999, 0.0044, 0.5954], ["Ga", 0.1673, 0.3377, 0.5886], ["Ga", 0.3321, 0.6702, 0.5986], ["Ga", 0.3324, 0.1656, 0.5954], ["Ga", 0.5008, 0.5062, 0.5938], ["Ga", 0.6649, 0.8378, 0.5945], ["Ga", 0.5007, 0.0046, 0.5975], ["Ga", 0.6668, 0.3372, 0.5955], ["Ga", 0.8326, 0.6717, 0.596], ["Ga", 0.8301, 0.1729, 0.595], ["N", 0.1672, 0.6705, 0.5824], ["N", 0.3336, 0.0008, 0.582], ["N", 0.167, 0.1698, 0.5815], ["N", 0.333, 0.5057, 0.5814], ["N", 0.4967, 0.8363, 0.5828], ["N", 0.499, 0.336, 0.582], ["N", 0.6684, 0.6724, 0.5812], ["N", 0.8337, 0.0068, 0.5816], ["N", 0.664, 0.1704, 0.5815], ["N", 0.8335, 0.5046, 0.5824], ["N", 0.001, 0.8376, 0.5825], ["N", 0.0002, 0.3401, 0.5826], ["Ga", 0.1671, 0.6675, 0.5413], ["Ga", 0.3337, 0.9992, 0.5409], ["Ga", 0.1669, 0.1654, 0.5398], ["Ga", 0.335, 0.5031, 0.5398], ["Ga", 0.4988, 0.8339, 0.5413], ["Ga", 0.5003, 0.3333, 0.5407], ["Ga", 0.668, 0.668, 0.5403], ["Ga", 0.8332, 0.0006, 0.5405], ["Ga", 0.6651, 0.1665, 0.5406], ["Ga", 0.8334, 0.5008, 0.541], ["Ga", 0.0004, 0.8333, 0.541], ["Ga", 0.9981, 0.3345, 0.5401], ["N", 0.0, 0.5, 0.5268], ["N", 0.1667, 0.8333, 0.5268], ["N", 0.0, 0.0, 0.5268], ["N", 0.1667, 0.3333, 0.5268], ["N", 0.3333, 0.6667, 0.5268], ["N", 0.3333, 0.1667, 0.5268], ["N", 0.5, 0.5, 0.5268], ["N", 0.6667, 0.8333, 0.5268], ["N", 0.5, 0.0, 0.5268], ["N", 0.6667, 0.3333, 0.5268], ["N", 0.8333, 0.6667, 0.5268], ["N", 0.8333, 0.1667, 0.5268], ["Ga", 0.0, 0.5, 0.4853], ["Ga", 0.1667, 0.8333, 0.4853], ["Ga", 0.0, 0.0, 0.4853], ["Ga", 0.1667, 0.3333, 0.4853], ["Ga", 0.3333, 0.6667, 0.4853], ["Ga", 0.3333, 0.1667, 0.4853], ["Ga", 0.5, 0.5, 0.4853], ["Ga", 0.6667, 0.8333, 0.4853], ["Ga", 0.5, 0.0, 0.4853], ["Ga", 0.6667, 0.3333, 0.4853], ["Ga", 0.8333, 0.6667, 0.4853], ["Ga", 0.8333, 0.1667, 0.4853], ["N", 0.1667, 0.6667, 0.4717], ["N", 0.3333, 1.0, 0.4717], ["N", 0.1667, 0.1667, 0.4717], ["N", 0.3333, 0.5, 0.4717], ["N", 0.5, 0.8333, 0.4717], ["N", 0.5, 0.3333, 0.4717], ["N", 0.6667, 0.6667, 0.4717], ["N", 0.8333, 1.0, 0.4717], ["N", 0.6667, 0.1667, 0.4717], ["N", 0.8333, 0.5, 0.4717], ["N", 0.0, 0.8333, 0.4717], ["N", 1.0, 0.3333, 0.4717], ["Ga", 0.1667, 0.6667, 0.4302], ["Ga", 0.3333, 1.0, 0.4302], ["Ga", 0.1667, 0.1667, 0.4302], ["Ga", 0.3333, 0.5, 0.4302], ["Ga", 0.5, 0.8333, 0.4302], ["Ga", 0.5, 0.3333, 0.4302], ["Ga", 0.6667, 0.6667, 0.4302], ["Ga", 0.8333, 1.0, 0.4302], ["Ga", 0.6667, 0.1667, 0.4302], ["Ga", 0.8333, 0.5, 0.4302], ["Ga", 0.0, 0.8333, 0.4302], ["Ga", 1.0, 0.3333, 0.4302], ["N", 0.0, 0.5, 0.4166], ["N", 0.1667, 0.8333, 0.4166], ["N", 0.0, 0.0, 0.4166], ["N", 0.1667, 0.3333, 0.4166], ["N", 0.3333, 0.6667, 0.4166], ["N", 0.3333, 0.1667, 0.4166], ["N", 0.5, 0.5, 0.4166], ["N", 0.6667, 0.8333, 0.4166], ["N", 0.5, 0.0, 0.4166], ["N", 0.6667, 0.3333, 0.4166], ["N", 0.8333, 0.6667, 0.4166], ["N", 0.8333, 0.1667, 0.4166], ["Ga", 0.0, 0.5, 0.375], ["Ga", 0.1667, 0.8333, 0.375], ["Ga", 0.0, 0.0, 0.375], ["Ga", 0.1667, 0.3333, 0.375], ["Ga", 0.3333, 0.6667, 0.375], ["Ga", 0.3333, 0.1667, 0.375], ["Ga", 0.5, 0.5, 0.375], ["Ga", 0.6667, 0.8333, 0.375], ["Ga", 0.5, 0.0, 0.375], ["Ga", 0.6667, 0.3333, 0.375], ["Ga", 0.8333, 0.6667, 0.375], ["Ga", 0.8333, 0.1667, 0.375], ["N", 0.1667, 0.6667, 0.3615], ["N", 0.3333, 1.0, 0.3615], ["N", 0.1667, 0.1667, 0.3615], ["N", 0.3333, 0.5, 0.3615], ["N", 0.5, 0.8333, 0.3615], ["N", 0.5, 0.3333, 0.3615], ["N", 0.6667, 0.6667, 0.3615], ["N", 0.8333, 1.0, 0.3615], ["N", 0.6667, 0.1667, 0.3615], ["N", 0.8333, 0.5, 0.3615], ["N", 0.0, 0.8333, 0.3615], ["N", 1.0, 0.3333, 0.3615], ["H", 0.3333, 1.0, 0.3398], ["H", 0.1667, 0.1667, 0.3398], ["H", 0.3333, 0.5, 0.3398], ["H", 0.5, 0.8333, 0.3398], ["H", 0.6667, 0.6667, 0.3398], ["H", 0.6667, 0.1667, 0.3398], ["H", 0.8333, 0.5, 0.3398], ["H", 0.0, 0.8333, 0.3398], ["H", 1.0, 0.3333, 0.3398], ["Ga", 0.0025, 0.4956, 0.0032], ["Ga", 0.1688, 0.8315, 0.9992], ["Ga", 0.9952, 0.9983, 0.9989], ["Ga", 0.1655, 0.3263, 0.9987], ["Ga", 0.3334, 0.6596, 0.0], ["Ga", 0.3347, 0.1597, 0.9995], ["Ga", 0.5011, 0.4929, 0.9995], ["Ga", 0.6695, 0.8356, 0.9977], ["Ga", 0.4986, 0.9921, 0.9973], ["Ga", 0.666, 0.3262, 0.0018], ["Ga", 0.834, 0.663, 0.0068], ["Ga", 0.8342, 0.1675, 0.0002], ["N", 0.1702, 0.6667, 0.0141], ["N", 0.3349, 0.9949, 0.0133], ["N", 0.1674, 0.1606, 0.013], ["N", 0.3343, 0.4937, 0.0131], ["N", 0.5003, 0.8277, 0.0127], ["N", 0.4989, 0.3278, 0.014], ["N", 0.6665, 0.6653, 0.0124], ["N", 0.8314, 0.9981, 0.0138], ["N", 0.6623, 0.1578, 0.0138], ["N", 0.8333, 0.4962, 0.0151], ["N", 0.0012, 0.8322, 0.0129], ["N", 0.0038, 0.3297, 0.0147], ["Ga", 0.1683, 0.6678, 0.0552], ["Ga", 0.3346, 0.9999, 0.0545], ["Ga", 0.1672, 0.1664, 0.0544], ["Ga", 0.3327, 0.4988, 0.0546], ["Ga", 0.5002, 0.8333, 0.0542], ["Ga", 0.499, 0.3322, 0.0551], ["Ga", 0.6645, 0.6671, 0.0552], ["Ga", 0.8328, 0.9998, 0.0547], ["Ga", 0.6654, 0.164, 0.0548], ["Ga", 0.8331, 0.4982, 0.0565], ["Ga", 0.0024, 0.8357, 0.0553], ["Ga", 0.0009, 0.3318, 0.0555], ["N", 0.0, 0.5, 0.0687], ["N", 0.1667, 0.8333, 0.0687], ["N", 0.0, 0.0, 0.0687], ["N", 0.1667, 0.3333, 0.0687], ["N", 0.3333, 0.6667, 0.0687], ["N", 0.3333, 0.1667, 0.0687], ["N", 0.5, 0.5, 0.0687], ["N", 0.6667, 0.8333, 0.0687], ["N", 0.5, 0.0, 0.0687], ["N", 0.6667, 0.3333, 0.0687], ["N", 0.8333, 0.6667, 0.0687], ["N", 0.8333, 0.1667, 0.0687], ["Ga", 0.0, 0.5, 0.1103], ["Ga", 0.1667, 0.8333, 0.1103], ["Ga", 0.0, 0.0, 0.1103], ["Ga", 0.1667, 0.3333, 0.1103], ["Ga", 0.3333, 0.6667, 0.1103], ["Ga", 0.3333, 0.1667, 0.1103], ["Ga", 0.5, 0.5, 0.1103], ["Ga", 0.6667, 0.8333, 0.1103], ["Ga", 0.5, 0.0, 0.1103], ["Ga", 0.6667, 0.3333, 0.1103], ["Ga", 0.8333, 0.6667, 0.1103], ["Ga", 0.8333, 0.1667, 0.1103], ["N", 0.1667, 0.6667, 0.1238], ["N", 0.3333, 1.0, 0.1238], ["N", 0.1667, 0.1667, 0.1238], ["N", 0.3333, 0.5, 0.1238], ["N", 0.5, 0.8333, 0.1238], ["N", 0.5, 0.3333, 0.1238], ["N", 0.6667, 0.6667, 0.1238], ["N", 0.8333, 1.0, 0.1238], ["N", 0.6667, 0.1667, 0.1238], ["N", 0.8333, 0.5, 0.1238], ["N", 0.0, 0.8333, 0.1238], ["N", 1.0, 0.3333, 0.1238], ["Ga", 0.1667, 0.6667, 0.1654], ["Ga", 0.3333, 1.0, 0.1654], ["Ga", 0.1667, 0.1667, 0.1654], ["Ga", 0.3333, 0.5, 0.1654], ["Ga", 0.5, 0.8333, 0.1654], ["Ga", 0.5, 0.3333, 0.1654], ["Ga", 0.6667, 0.6667, 0.1654], ["Ga", 0.8333, 1.0, 0.1654], ["Ga", 0.6667, 0.1667, 0.1654], ["Ga", 0.8333, 0.5, 0.1654], ["Ga", 0.0, 0.8333, 0.1654], ["Ga", 1.0, 0.3333, 0.1654], ["N", 0.0, 0.5, 0.179], ["N", 0.1667, 0.8333, 0.179], ["N", 0.0, 0.0, 0.179], ["N", 0.1667, 0.3333, 0.179], ["N", 0.3333, 0.6667, 0.179], ["N", 0.3333, 0.1667, 0.179], ["N", 0.5, 0.5, 0.179], ["N", 0.6667, 0.8333, 0.179], ["N", 0.5, 0.0, 0.179], ["N", 0.6667, 0.3333, 0.179], ["N", 0.8333, 0.6667, 0.179], ["N", 0.8333, 0.1667, 0.179], ["Ga", 0.0, 0.5, 0.2205], ["Ga", 0.1667, 0.8333, 0.2205], ["Ga", 0.0, 0.0, 0.2205], ["Ga", 0.1667, 0.3333, 0.2205], ["Ga", 0.3333, 0.6667, 0.2205], ["Ga", 0.3333, 0.1667, 0.2205], ["Ga", 0.5, 0.5, 0.2205], ["Ga", 0.6667, 0.8333, 0.2205], ["Ga", 0.5, 0.0, 0.2205], ["Ga", 0.6667, 0.3333, 0.2205], ["Ga", 0.8333, 0.6667, 0.2205], ["Ga", 0.8333, 0.1667, 0.2205], ["N", 0.1667, 0.6667, 0.2341], ["N", 0.3333, 1.0, 0.2341], ["N", 0.1667, 0.1667, 0.2341], ["N", 0.3333, 0.5, 0.2341], ["N", 0.5, 0.8333, 0.2341], ["N", 0.5, 0.3333, 0.2341], ["N", 0.6667, 0.6667, 0.2341], ["N", 0.8333, 1.0, 0.2341], ["N", 0.6667, 0.1667, 0.2341], ["N", 0.8333, 0.5, 0.2341], ["N", 0.0, 0.8333, 0.2341], ["N", 1.0, 0.3333, 0.2341], ["H", 0.3333, 1.0, 0.2558], ["H", 0.1667, 0.1667, 0.2558], ["H", 0.3333, 0.5, 0.2558], ["H", 0.5, 0.8333, 0.2558], ["H", 0.6667, 0.6667, 0.2558], ["H", 0.6667, 0.1667, 0.2558], ["H", 0.8333, 0.5, 0.2558], ["H", 0.0, 0.8333, 0.2558], ["H", 1.0, 0.3333, 0.2558], ["O", 0.2877, 0.8441, 0.6878], ["O", 0.4525, 0.3172, 0.7406], ["O", 0.5048, 0.4759, 0.9604], ["O", 0.0863, 0.6968, 0.7482], ["O", 0.4703, 0.1022, 0.8534], ["O", 0.5386, 0.6895, 0.6994], ["O", 0.2968, 0.7926, 0.9076], ["O", 0.7596, 0.305, 0.8531], ["O", 0.9788, 0.0044, 0.9607], ["Sc", 0.7876, 0.377, 0.7741], ["Lu", 0.847, 0.3716, 0.9353], ["O", 0.9962, 0.0122, 0.634], ["Sc", 0.0427, 0.0931, 0.8676], ["O", 0.0712, 0.2578, 0.8446], ["O", 0.4926, 0.1431, 0.9109], ["Lu", 0.1579, 0.1289, 0.9359], ["O", 0.8074, 0.5037, 0.74], ["Lu", 0.6395, 0.118, 0.8841], ["Sc", 0.1769, 0.67, 0.6607], ["O", 0.9451, 0.3553, 0.7425], ["O", 0.5082, 0.0314, 0.6365], ["O", 0.9302, 0.8807, 0.7872], ["Lu", 0.8905, 0.7576, 0.8251], ["Sc", 0.2743, 0.1893, 0.7113], ["Lu", 0.9772, 0.3762, 0.8355], ["O", 0.6758, 0.3347, 0.9637], ["O", 0.1777, 0.0108, 0.6863], ["O", 0.9953, 0.6725, 0.6859], ["O", 0.0467, 0.1745, 0.7877], ["Sc", 0.3324, 0.9791, 0.9332], ["O", 0.9675, 0.863, 0.7321], ["Lu", 0.0038, 0.8587, 0.6605], ["O", 0.4479, 0.0203, 0.796], ["Sc", 0.6701, 0.1837, 0.6599], ["Sc", 0.446, 0.1521, 0.7664], ["O", 0.7248, 0.0684, 0.6876], ["O", 0.4491, 0.6916, 0.8512], ["O", 0.3514, 0.3067, 0.9143], ["Lu", 0.4826, 0.493, 0.763], ["O", 0.1276, 0.1932, 0.7346], ["O", 0.6589, 0.5056, 0.6796], ["O", 0.4989, 0.5166, 0.6321], ["Lu", 0.6383, 0.6774, 0.6605], ["O", 0.6708, 0.8505, 0.9587], ["O", 0.4739, 0.9563, 0.9583], ["Sc", 0.1597, 0.8563, 0.7162], ["O", 0.6371, 0.9227, 0.8981], ["O", 0.8414, 0.1942, 0.9625], ["O", 0.0931, 0.4764, 0.7968], ["Lu", 0.8274, 0.0455, 0.9339], ["O", 0.3116, 0.6555, 0.6366], ["Lu", 0.8318, 0.0363, 0.7969], ["O", 0.6808, 0.0123, 0.8332], ["O", 0.8084, 0.3632, 0.6899], ["Sc", 0.8781, 0.6979, 0.7578], ["O", 0.6806, 0.6647, 0.7527], ["Sc", 0.3448, 0.4595, 0.9387], ["Sc", 0.3407, 0.0062, 0.6607], ["Lu", 0.8252, 0.0161, 0.6546], ["O", 0.8174, 0.182, 0.6335], ["O", 0.8187, 0.2361, 0.799], ["O", 0.1228, 0.8033, 0.8298], ["O", 0.3294, 0.1575, 0.6338], ["Sc", 0.0873, 0.0311, 0.7612], ["O", 0.1804, 0.3149, 0.9598], ["Lu", 0.0718, 0.7168, 0.879], ["O", 0.3432, 0.1421, 0.96], ["O", 0.002, 0.1035, 0.9064], ["O", 0.2296, 0.1357, 0.8495], ["O", 0.3633, 0.4234, 0.8021], ["Lu", 0.4812, 0.5261, 0.8384], ["O", 0.0059, 0.5034, 0.9652], ["Lu", 0.6675, 0.8502, 0.8566], ["O", 0.1206, 0.5714, 0.8583], ["Sc", 0.3376, 0.5367, 0.7013], ["O", 0.605, 0.3065, 0.794], ["O", 0.4955, 0.1912, 0.6834], ["O", 0.8246, 0.8545, 0.6817], ["Sc", 0.9831, 0.5201, 0.7151], ["O", 0.1575, 0.5406, 0.6956], ["Lu", 0.4947, 0.801, 0.9338], ["O", 0.9979, 0.5305, 0.6359], ["Lu", 0.1129, 0.6697, 0.7925], ["O", 0.3233, 0.6363, 0.9603], ["Lu", 0.7338, 0.8295, 0.723], ["O", 0.2083, 0.0097, 0.9033], ["O", 0.8307, 0.6794, 0.6357], ["Lu", 0.7776, 0.1611, 0.7271], ["O", 0.6973, 0.4114, 0.9107], ["Sc", 0.6227, 0.1606, 0.8196], ["O", 0.6701, 0.347, 0.6352], ["O", 0.6705, 0.8465, 0.6331], ["Lu", 0.1193, 0.3589, 0.7604], ["Lu", 0.2955, 0.0068, 0.8251], ["O", 0.1718, 0.8436, 0.6361], ["O", 0.264, 0.0309, 0.7408], ["Lu", 0.6332, 0.3656, 0.7132], ["Sc", 0.3796, 0.1904, 0.8817], ["O", 0.8713, 0.6457, 0.8646], ["O", 0.7707, 0.9986, 0.7526], ["O", 0.3423, 0.3649, 0.6876], ["O", 0.2576, 0.1164, 0.7921], ["Sc", 0.2058, 0.2385, 0.815], ["O", 0.8167, 0.209, 0.9077], ["O", 0.5175, 0.3895, 0.8626], ["O", 0.891, 0.9382, 0.846], ["O", 0.0136, 0.5728, 0.9121], ["O", 0.3934, 0.6002, 0.9082], ["Sc", 0.7176, 0.4499, 0.8708], ["Sc", 0.3054, 0.652, 0.8788], ["Sc", 0.8331, 0.516, 0.6581], ["O", 0.6722, 0.6843, 0.8283], ["O", 0.1713, 0.8277, 0.9598], ["O", 0.6357, 0.2104, 0.7446], ["Sc", 0.1519, 0.6536, 0.9429], ["Lu", 0.4698, 0.3417, 0.6551], ["O", 0.321, 0.5059, 0.7436], ["Sc", 0.5312, 0.322, 0.9377], ["O", 0.8961, 0.593, 0.7951]]}, "definitions": "The barrier for holes is the channel's valence edge less the insulator's, and that for electrons is the insulator's conduction edge less the channel's. By our own rule, the glass's valence edge passes over one filled level for every 20 anions, which in oxides usually puts it 0.2 to 0.7 eV under the highest, and with nitrogen can put it further. Its conduction edge passes over up to as many empty levels that are spread over fewer than ten atoms.", "notes_on_the_results": {"known_limit": "Against 12 measured cases on GaN and SiC, ten of this method's conduction edges were within about 0.8 eV, as often high as low. MgO's was about 3 eV too low, and that of an oxide of Al and Ti 1.5 eV too high. So a change in the barrier for electrons between insulators was no better than predicting none. "}, "run_times": ["r²SCAN and HSE06 on the channel's crystal (4 atoms): 11 s on 16 vCPUs (Intel Xeon).", "melt, quench and vibrations of the glass with PET-MAD, 6 runs (105 atoms): 1,645 to 2,265 s each on 4 vCPUs (AMD EPYC).", "r²SCAN relaxation of the glass in the DFT code, 6 runs (105 atoms): 235 to 772 s each on 16 vCPUs (AMD EPYC, Intel Xeon).", "levels of the glass in the DFT code, once with HSE06 and twice with dielectric-dependent PBE0, 6 runs (105 atoms): 438 to 767 s each on 16 vCPUs (AMD EPYC, Intel Xeon).", "melt and quench of the insulator on the channel with PET-MAD, 10 runs (287 atoms): 771 to 1,441 s each on 16 vCPUs (AMD EPYC, Intel Xeon).", "r²SCAN relaxation of the stack in the DFT code, 10 runs (377 atoms): 451 to 711 s each on 16 vCPUs (AMD EPYC, Intel Xeon)."]}